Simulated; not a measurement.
{"formula": "PaSb2", "space_group": "P4/nmm", "property": "phonon-limited electrical resistivity", "method": {"name": "An attempt at harmonic phonons and their coupling to the electrons by linear response in r²SCAN, without spin–orbit coupling, and then at the Boltzmann equation, whose result our own script scales to the converged plasma energy", "program": "dft", "known_error": "In our tests it gave 0.35 to 1.6 times the measured resistivities of 37 compounds, and typically 0.85 times, but no crystal in those tests has f electrons among its bands."}, "notes": ["r²SCAN treats the f electrons of Pa as ordinary band electrons, which is wrong where they are nearly localised. Their repulsion, which is left out, makes them heavier and scatters the carriers, so the real resistivity may be several times higher. Spin–orbit coupling is left out, which may matter with Pa.", "The second relaxation and the linear response have no dispersion forces.", "The remaining notes are on the crystal's structure and ground state.", "Few compounds of Pa have been made, so a missing competing phase is likelier than usual.", "A partly filled 5f shell has several states in r²SCAN, and a calculation can end in one that is up to 0.1 eV per atom above the lowest, with another gap and another ranking of the magnetic orders. In our tests, r²SCAN's volumes for metals with moments on uranium, plutonium or americium ran from 6% too small to 15% too large.", "The ground state's moments on protactinium are the spins alone, without the orbital moments that spin–orbit coupling brings. The real moments on protactinium, and their order, may be quite different, and in many such metals they vanish.", "DFT can miss strong correlation in the 5f bands of protactinium, so the real states at the Fermi level may be quite different."], "caution": "Some of these results are doubtful; see the notes after them.", "structure": {"origin_choice": 2, "cell": {"a": 4.309, "c": 8.733}, "sites": [["Pa", "2c", 0.25, 0.25, 0.2754], ["Sb", "2a", 0.75, 0.25, 0], ["Sb", "2c", 0.25, 0.25, 0.6371]], "relaxed_in": "r²SCAN+rVV10", "starting_structure": "a calculated one from the Materials Project"}, "values": {"resistivity_300K_microohm_cm": null}, "ground_state": {"method": "r²SCAN+rVV10", "program": "dft", "energy_above_hull_meV_per_atom": 0, "magnetic_order": "antiferromagnetic", "kind_of_order_is_decided_in_this_method": false}, "notes_on_the_results": {"notes": ["No value is given. The ground state has moments, which a run in PBEsol didn't keep, and this calculation is of the crystal without them.", "The run's numbers follow all the same. They may be far off.", "The DFT code relaxed the crystal again in r²SCAN, where its volume is 1.4% larger. Linear response gave its harmonic phonons and their coupling to the electrons, on a mesh that stands for a supercell 12 Å wide. The electrons' smearing of 0.4 eV, with which the phonons were calculated, can hide a weak charge-density wave. For the sums over the Fermi surface, the phonons and their coupling were interpolated onto a much denser mesh.", "By the Boltzmann equation, phonons give a perfect crystal 26.3 μΩ cm at 300 K, as the inverse of its mean conductivity. It is 18.5 in the plane of a and b, and 168 along c.", "Carriers, in r²SCAN: a plasma energy of 3.01 eV, 0.80 states per eV per atom at the Fermi level, and a root mean square speed of 0.35 × 10⁶ m/s. The plasma energy is a root mean square over directions. It is 3.60 in the plane of a and b, and 1.16 along c.", "Scattering: λ = 0.17, and λ_tr = 0.23 with each collision counted by how much it turns the current. Half of λ_tr comes from phonons under 14.1 meV. The lifetime, by Drude's formula, is 20.5 fs.", "In μΩ cm, the resistivity is 1207 λ_tr over the square of the plasma energy in eV, times 0.98 for how fully 300 K excites the phonons, and times 0.90 for the rest: the current favours the states that scatter least, and the bands change within kT of the Fermi level. With only the temperature and the phonons' excitation changed, as in Ziman's formula, it rises by 0.349% per K at 300 K, and falls to 4.97 μΩ cm at 77 K, where that formula errs high. Half of the resistivity at 77 K comes from phonons under 12.9 meV.", "The mean free path, weighted by the current, is 7.63 nm. A square wire 8 nm wide along a, the best of three directions at right angles, would have 39.2 μΩ cm, if its walls scatter every electron diffusely. Wires in other directions may differ: in our two tests on cubic metals, they gave up to 7% more in NiAl, and about twice as much in ReO₃.", "By Drude's formula, the resistivity is scaled from the plasma energy on the Fermi surface's mesh to the converged one. The mean free path isn't scaled, and its change with the mesh isn't given. With an eighth of the points on the mesh for the Fermi surface, the resistivity comes out 2% lower, and changes by up to 2% along single directions, and the wire's differs by under 1%. The full mesh's density of states is within 3% of the converged one. The phonons' own mesh wasn't refined. At q = (0, 0, 0.5), q = (0.5, 0, 0.5) and q = (0.5, 0.5, 0.5) in the reciprocal axes of the cell that is given, where a distortion would double the primitive cell, the phonons are merely interpolated, so an instability there could be missed.", "The remaining notes are on the crystal's structure and ground state.", "The magnetic order is undecided, since the lowest states are too close to rank with confidence. Only some starts reach its moments, and DFT often gives such a metal moments that the real one lacks, so this one's may not be real.", "Spin–orbit coupling takes the ground state's density of states at the Fermi level from 0.78 to 1.02 per eV per atom. So large a change may come from a sharp peak, and is then unreliable.", "The moments vanish in a run with spin–orbit coupling, so the magnetic order that is given may exist only without it."]}, "run_times": {"this_property": ["r²SCAN single point, 2 runs (6 atoms): 5 s (64 k-points) and 20 s (512 k-points) on 4 vCPUs (Intel Xeon).", "r²SCAN relaxation (6 atoms, 216 k-points, 5 steps): 12 s on 4 vCPUs (Intel Xeon).", "r²SCAN DFPT electron–phonon coupling with its ground state, Boltzmann resistivity and Eliashberg equations (6 atoms, 216 k-points, 8-point q-mesh, 4,096-point fine k- and q-mesh): 76 min on 16 vCPUs (Intel Xeon).", "Together these used 20 vCPU-hours."]}}